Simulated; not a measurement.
{"material": "HfO2 with Al on 3.12% of the cation sites, Sc on 3.12% of the cation sites and compensating vacancies on 1.56% of the O sites, stress-free", "series": ["HfO2 with 1 X on cation sites, 1 Sc on cation sites and 1 anion vacancy, in a cell of 32 formula units, stress-free: the element X changes", "HfO2 with 1 Al on cation sites, 1 X on cation sites and 1 anion vacancy, in a cell of 32 formula units, stress-free: the element X changes", "Fluorite oxides with 1 Al on cation sites, 1 Sc on cation sites and 1 anion vacancy, in a cell of 32 formula units, stress-free: the host changes", "HfO2 with n Al on cation sites, n Sc on cation sites and n anion vacancies, in a cell of 32 formula units, stress-free: the number n changes"], "method": "Plane-wave PAW DFT in our DFT code, with static nuclei, in a neutral periodic cell of 32 formula units, Hf30AlScO63. Structures were searched with the learned potential PET-MAD, which also proposed the steps, and relaxed on r²SCAN+rVV10's forces at the k-point (¼, ¼, ¼). Values in r²SCAN, PBEsol and LDA are each relaxed again in that functional, on its own lattice, and HSE06's are single points on the r²SCAN+rVV10 structures. Energies, gaps and charges are taken on four k-points that include Γ, after a search for lower electronic states, which also tries spin in the main method, and in the others if the gap is narrow. A gap is between the last filled and the first empty level there, a defect's included. The smooth cutoff is centred at 570 eV, or 510 eV in HSE06. The cell's edges are free and its angles held. The polar phase's long axis is a, its polar and spacer layers alternate along b, and its polar axis is c. Space groups are those of the pure oxides. The starting state was tested for a plateau by relaxing its atoms further, towards 0.001 eV/Å, and then its cell if they moved, and any fall of over 0.5 meV per formula unit was kept. The reversed states and any minimum on a route weren't tested so. The cations are in one fixed quasi-random arrangement. Coordinations are Hoppe's effective ones, with their weighted bond lengths. The dopants' and vacancies' sites aren't searched again in the reversed state, so it can differ in energy. Uniform reversal is a climbing elastic band on which the rows of anions along c are held in step, as is the ions' net shift along a and b. The atoms are otherwise free. A barrier is its top over the starting state. That top wasn't tested for a second unstable direction, so a lower way may lie beside it. The polarisation is half the charge that a reversal moves along c, by Berry phases. Those phases, and the images' and the reversed state's energies, are at (¼, ¼, ¼). The steepest slope is the field along c at which the band's own path would run downhill throughout. Nothing is relaxed in a field, so it only estimates the intrinsic coercive field. Real films switch by nuclei and moving walls, at lower fields. The free path holds no atoms, and its barrier depends on the cell's size. It was searched with PET-MAD, on which its way between the saddles rests. The other methods have only the saddle that is highest in the main one.", "known_errors": ["The checks against measurements give mean differences, for r²SCAN+rVV10 unless another method is named. Our marks were set beforehand. A value's is in brackets, and changes between compositions or stresses have to be within 50% of their size, with 80% going the right way.", "The polarisation by the tetragonal route, against spontaneous ones inferred from Y-doped HfO2 films: 12% off on 3 values (mark 20%). This met our marks.", "That polarisation, against √3 times the remanent one of (111) HfO2 films with Ce, Y or Zr: 2.1 times as large on 5 values (mark 20%); the changes are 46% off; 2 of 2 go the right way. This missed our marks. A remanent value counts only the part of a film that is polar and switches.", "The steepest slope of a uniform reversal's energy against its polarisation, on the route where it's least, against the coercive fields along c of (111) HfO2 films with Ce, Y or Zr: 7.7 times as large on 5 values (mark 50%). This missed our marks. Films switch by nuclei and moving walls.", "Barriers have no measured values. Other dopants weren't checked, nor the effects of vacancies or strain.", "VASP's r²SCAN+rVV10 differs by 4% on 22 barriers (of 74 meV per formula unit on average).", "In undoped crystals, on 24 barriers (of 106 meV per formula unit on average), the differences from the RPA are 5% for r²SCAN+rVV10, 7% for r²SCAN, 5% for PBEsol, 9% for LDA and 12% for HSE06.", "The free path is searched twice, the second time harder, and the lower sound one is kept. ", "Our DFT code warns that the Berry phases' mesh is coarse, but 2×2×4 k-points changed 15 polarisations by 0.3% at most.", "Another quasi-random arrangement of the dopants changed 48 uniform barriers by 11% on average, and 37 meV per formula unit at most."], "starting_state": {"r²SCAN+rVV10": {"a_b_c_A": [5.227, 5.012, 5.033], "volume_per_cation_site_A3": 32.96, "by_element": {"Al": {"coordination": 4.7, "bond_A": 1.888, "bader_charge_e": 2.58}, "Hf": {"coordination": 6.6, "bond_A": 2.125, "bader_charge_e": 2.73}, "Sc": {"coordination": 6.7, "bond_A": 2.149, "bader_charge_e": 2.13}, "O": {"coordination": 3.4, "bond_A": 2.117, "bader_charge_e": -1.37}}, "mean_anion_shifts_from_fluorite_A": {"tetragonal_along_a": 0.354, "polar_along_c": 0.27, "antipolar_along_c": 0.291}}, "gap_eV": {"r²SCAN+rVV10": 4.23, "HSE06": 5.37}}, "uniform_reversal": {"by the tetragonal structure": {"motion": "The threefold oxygens go back through their fluorite sites, and the same layers end polar.", "barrier_meV_per_formula_unit": {"r²SCAN+rVV10": 67.4, "r²SCAN": 64.1, "PBEsol": 62.2, "LDA": 58.6, "HSE06": 58.5}, "polarisation_uC_per_cm2": {"r²SCAN+rVV10": 49.5, "r²SCAN": 47.3, "PBEsol": 49.9, "LDA": 52.5}, "steepest_slope_as_a_field_there_and_back_MV_per_cm": {"r²SCAN+rVV10": [16.4, 12.9], "r²SCAN": [21.4, 12.0], "PBEsol": [17.4, 11.7], "LDA": [15.1, 11.8]}, "reversed_state's_energy_meV_per_formula_unit": {"r²SCAN+rVV10": 19.0, "r²SCAN": 17.3, "PBEsol": 18.2, "LDA": 19.8}, "r²SCAN+rVV10": {"band": "It began as a straight one by the undistorted tetragonal structure, since a band by way of the relaxed tetragonal minimum was higher.", "anions'_mean_travel_against_the_cations_A": 0.536, "effective_charge_of_an_anion_over_that_travel_e": -1.93, "images": {"charge_switched_uC_per_cm2": [0.0, 6.2, 12.1, 17.9, 23.9, 31.6, 44.9, 59.2, 72.4, 80.3, 87.1, 93.2, 99.1], "energy_meV_per_formula_unit": [0.0, 8.3, 26.8, 45.9, 63.8, 67.5, 60.0, 56.7, 62.6, 56.4, 40.8, 25.5, 19.0], "largest_force_left_eV_per_A": 0.07}}, "top": {"r²SCAN+rVV10": {"a_b_c_A": [5.193, 5.051, 5.051], "volume_per_cation_site_A3": 33.12, "by_element": {"Al": {"coordination": 3.9, "bond_A": 1.795, "bader_charge_e": 2.57}, "Hf": {"coordination": 6.4, "bond_A": 2.123, "bader_charge_e": 2.73}, "Sc": {"coordination": 6.2, "bond_A": 2.137, "bader_charge_e": 2.13}, "O": {"coordination": 3.2, "bond_A": 2.11, "bader_charge_e": -1.38}}, "mean_anion_shifts_from_fluorite_A": {"tetragonal_along_a": 0.289, "polar_along_c": 0.089, "antipolar_along_c": 0.081}}, "gap_eV": {"r²SCAN+rVV10": 4.67, "HSE06": 5.84}}}, "with the layers changing roles": {"motion": "The spacer layers turn polar as the polar ones turn into spacers. Halfway is the Pbcn structure, or the tetragonal one where the antipolar shift vanishes.", "barrier_meV_per_formula_unit": {"r²SCAN+rVV10": 88.5, "r²SCAN": 62.4, "PBEsol": 84.8, "LDA": 128.6, "HSE06": 49.4}, "HSE06_along_the_band": {"about": "The r²SCAN+rVV10 top is image 8, where the start is 0. HSE06 was run on each inner image whose r²SCAN+rVV10 energy over the start is positive and exceeds 80% of HSE06's at that top, and its highest counts as its top. Its own path wasn't relaxed.", "energy_by_image_meV_per_formula_unit": {"2": 29.3, "3": 44.3, "4": 40.7, "5": 24.2, "6": 12.1, "7": 26.8, "8": 43.9, "9": 49.4, "10": 38.8}}, "another_way": "In r²SCAN+rVV10 this band keeps an antipolar shift halfway, as the Pbcn structure does. A second band to the same state, begun by the tetragonal structure, has a barrier of 66.7 meV per formula unit. So this route's other values aren't for the lowest way to that state.", "polarisation_uC_per_cm2": {"r²SCAN+rVV10": 50.2, "r²SCAN": 48.3, "PBEsol": 50.5, "LDA": 52.9}, "steepest_slope_as_a_field_there_and_back_MV_per_cm": {"r²SCAN+rVV10": [16.5, 13.6], "r²SCAN": [15.9, 13.2], "PBEsol": [15.8, 12.9], "LDA": [20.0, 16.7]}, "reversed_state's_energy_meV_per_formula_unit": {"r²SCAN+rVV10": 13.4, "r²SCAN": 13.6, "PBEsol": 10.4, "LDA": 9.6}, "antipolar_shift_near_halfway_A": {"r²SCAN+rVV10": 0.39, "r²SCAN": 0.4, "PBEsol": 0.39, "LDA": 0.34}, "r²SCAN+rVV10": {"anions'_mean_travel_against_the_cations_A": 0.54, "effective_charge_of_an_anion_over_that_travel_e": -1.94, "images": {"charge_switched_uC_per_cm2": [0.0, 9.5, 20.0, 30.2, 39.0, 44.5, 48.7, 52.4, 58.4, 68.0, 78.8, 90.2, 100.4], "energy_meV_per_formula_unit": [0.0, 15.2, 49.9, 77.8, 86.9, 81.7, 77.2, 83.2, 88.6, 81.3, 58.0, 27.1, 13.4], "largest_force_left_eV_per_A": 0.07}}, "top": {"r²SCAN+rVV10": {"a_b_c_A": [5.506, 4.965, 5.129], "volume_per_cation_site_A3": 35.06, "by_element": {"Al": {"coordination": 4.8, "bond_A": 1.885, "bader_charge_e": 2.58}, "Hf": {"coordination": 5.8, "bond_A": 2.082, "bader_charge_e": 2.73}, "Sc": {"coordination": 5.8, "bond_A": 2.093, "bader_charge_e": 2.14}, "O": {"coordination": 2.9, "bond_A": 2.076, "bader_charge_e": -1.38}}, "mean_anion_shifts_from_fluorite_A": {"tetragonal_along_a": 0.483, "polar_along_c": -0.052, "antipolar_along_c": 0.321}}, "gap_eV": {"r²SCAN+rVV10": 4.25, "HSE06": 5.4}}}, "across the cation planes": {"motion": "The threefold oxygens go on through a plane of cations, by the Pbcm structure. That moves charge the opposite way to the other two routes.", "barrier_meV_per_formula_unit": {"r²SCAN+rVV10": 178.6, "r²SCAN": 191.4, "PBEsol": 176.4, "LDA": 171.3, "HSE06": 207.6}, "polarisation_uC_per_cm2": {"r²SCAN+rVV10": 72.7, "r²SCAN": 74.0, "PBEsol": 72.4, "LDA": 72.2}, "steepest_slope_as_a_field_there_and_back_MV_per_cm": {"r²SCAN+rVV10": [18.8, 15.5], "r²SCAN": [20.6, 15.6], "PBEsol": [19.4, 15.3], "LDA": [19.4, 15.9]}, "reversed_state's_energy_meV_per_formula_unit": {"r²SCAN+rVV10": 21.2, "r²SCAN": 21.1, "PBEsol": 20.6, "LDA": 21.5}, "r²SCAN+rVV10": {"anions'_mean_travel_against_the_cations_A": 0.744, "effective_charge_of_an_anion_over_that_travel_e": -2.04, "images": {"charge_switched_uC_per_cm2": [0.0, 7.9, 18.7, 33.5, 51.3, 70.8, 94.9, 114.3, 127.9, 137.9, 145.3], "energy_meV_per_formula_unit": [0.0, 11.5, 47.4, 103.9, 157.8, 178.5, 152.7, 101.3, 58.7, 30.2, 21.2], "largest_force_left_eV_per_A": 0.06}}, "top": {"r²SCAN+rVV10": {"a_b_c_A": [5.257, 4.987, 4.902], "volume_per_cation_site_A3": 32.13, "by_element": {"Al": {"coordination": 4.8, "bond_A": 1.874, "bader_charge_e": 2.58}, "Hf": {"coordination": 6.2, "bond_A": 2.116, "bader_charge_e": 2.71}, "Sc": {"coordination": 6.0, "bond_A": 2.131, "bader_charge_e": 2.12}, "O": {"coordination": 3.1, "bond_A": 2.096, "bader_charge_e": -1.37}}, "mean_anion_shifts_from_fluorite_A": {"tetragonal_along_a": 0.384, "polar_along_c": 0.613, "antipolar_along_c": 0.633}}, "gap_eV": {"r²SCAN+rVV10": 3.82, "HSE06": 4.98}}}}, "easiest_uniform_route": {"r²SCAN+rVV10": "with the layers changing roles or by the tetragonal structure (within 2 meV)", "note": "r²SCAN+rVV10 counts the second band with the layers changing roles. The other methods have only the first bands."}, "lowest_free_path_found": {"search": "PET-MAD relaxed 14 paths, towards 3 reversed states. The one that was kept, by its r²SCAN+rVV10 top, began as the route across the cation planes, taken by single rows of oxygen. It has 8 high summits in PET-MAD, of which r²SCAN+rVV10 refined 1. No path began from the second, lower band with the layers changing roles, which might have led to a lower one.", "barrier_meV_per_formula_unit": {"r²SCAN+rVV10": 56.9, "r²SCAN": 61.2, "PBEsol": 55.1, "LDA": 54.6}, "PET-MAD": {"deepest_well_on_the_way_under_both_polar_states_meV_per_formula_unit": 10}, "r²SCAN+rVV10": {"barrier_eV_per_cell": 1.82, "barrier_over_the_lowest_uniform_one": 0.85, "rows_of_oxygen_at_the_top": {"under a fifth of the way": 5, "on their way": 3, "over four fifths of the way": 0}}, "top": {"r²SCAN+rVV10": {"a_b_c_A": [5.215, 4.996, 5.021], "volume_per_cation_site_A3": 32.7, "by_element": {"Al": {"coordination": 5.2, "bond_A": 1.936, "bader_charge_e": 2.59}, "Hf": {"coordination": 6.6, "bond_A": 2.124, "bader_charge_e": 2.72}, "Sc": {"coordination": 6.1, "bond_A": 2.137, "bader_charge_e": 2.13}, "O": {"coordination": 3.3, "bond_A": 2.116, "bader_charge_e": -1.37}}, "mean_anion_shifts_from_fluorite_A": {"tetragonal_along_a": 0.35, "polar_along_c": 0.418, "antipolar_along_c": 0.431}}, "gap_eV": {"r²SCAN+rVV10": 4.11, "HSE06": 5.24}}}, "changes": {"from": "HfO2, stress-free", "the barrier to uniform reversal by the tetragonal structure, in meV per formula unit": {"r²SCAN+rVV10": -18.2, "r²SCAN": -20.5, "PBEsol": -17.6, "LDA": -20.3, "HSE06": -21.7, "methods_agree_on_the_sign": "yes"}, "the barrier to uniform reversal with the layers changing roles, in meV per formula unit": {"r²SCAN+rVV10": -4.3, "r²SCAN": -3.1, "PBEsol": -5.5, "LDA": -6.0, "HSE06": -2.6, "methods_agree_on_the_sign": "yes"}, "the barrier to uniform reversal across the cation planes, in meV per formula unit": {"r²SCAN+rVV10": 10.9, "r²SCAN": 9.4, "PBEsol": 5.9, "LDA": 5.1, "HSE06": 7.5, "methods_agree_on_the_sign": "yes"}, "the barrier on the lowest free path found, in meV per formula unit": {"r²SCAN+rVV10": -4.0, "r²SCAN": -4.2, "PBEsol": -4.9, "LDA": -5.1, "HSE06": -5.0, "methods_agree_on_the_sign": "yes"}, "the polarisation that reverses by the tetragonal structure, in μC/cm²": {"r²SCAN+rVV10": -4.4, "r²SCAN": -4.9, "PBEsol": -4.5, "LDA": -4.4, "methods_agree_on_the_sign": "yes"}, "the polarisation that reverses across the cation planes, in μC/cm²": {"r²SCAN+rVV10": 4.5, "r²SCAN": 4.7, "PBEsol": 4.7, "LDA": 4.8, "methods_agree_on_the_sign": "yes"}}, "r²SCAN+rVV10_structure_at_the_top_by_the_tetragonal_structure": {"cell_A": [[10.386, 0.0, 0.0], [0.0, 10.102, 0.0], [0.0, 0.0, 10.103]], "fractional_positions": {"Al": "0.9629 0.9610 0.0597", "Hf": "0.0114 0.0021 0.5107; 0.9954 0.2423 0.2514; 0.9845 0.2622 0.7558; 0.0041 0.4985 0.0171; 0.0104 0.5065 0.5065; 0.9969 0.7404 0.2627; 0.9992 0.7553 0.7720; 0.2409 0.0093 0.2552; 0.2504 0.9888 0.7580; 0.2613 0.2599 0.0251; 0.2564 0.2456 0.5092; 0.2409 0.4989 0.7614; 0.2575 0.7489 0.0122; 0.2622 0.7422 0.5043; 0.4977 0.0041 0.0110; 0.5084 0.0012 0.5098; 0.4994 0.2537 0.2631; 0.4888 0.2528 0.7570; 0.5018 0.5045 0.0139; 0.5112 0.5039 0.5074; 0.5013 0.7462 0.2624; 0.4949 0.7458 0.7554; 0.7395 0.0068 0.2593; 0.7472 0.0087 0.7607; 0.7496 0.2526 0.0062; 0.7610 0.2438 0.5063; 0.7487 0.5024 0.2593; 0.7473 0.5057 0.7645; 0.7465 0.7537 0.0068; 0.7645 0.7489 0.5147", "Sc": "0.2444 0.5083 0.2627", "O": "0.1430 0.1363 0.1295; 0.1045 0.1352 0.3869; 0.1434 0.1373 0.6565; 0.0999 0.3841 0.1494; 0.1646 0.3911 0.4098; 0.0845 0.3974 0.6549; 0.1380 0.3446 0.8918; 0.1418 0.6389 0.1373; 0.1100 0.6381 0.3907; 0.1525 0.6377 0.6413; 0.0991 0.6115 0.8857; 0.0826 0.8928 0.1629; 0.1688 0.8936 0.4101; 0.0905 0.8916 0.6571; 0.1544 0.8727 0.8952; 0.3961 0.1287 0.1384; 0.3541 0.1140 0.3870; 0.3971 0.1109 0.6397; 0.3263 0.1184 0.8934; 0.3550 0.3781 0.1547; 0.4157 0.3531 0.4155; 0.3324 0.3544 0.6588; 0.3989 0.3700 0.9012; 0.3990 0.6322 0.1338; 0.3638 0.6135 0.3876; 0.3981 0.6082 0.6407; 0.3480 0.6191 0.8882; 0.3398 0.8759 0.1466; 0.4162 0.8581 0.4048; 0.3450 0.8556 0.6496; 0.4061 0.8691 0.8946; 0.6449 0.1355 0.1372; 0.6064 0.1282 0.3859; 0.6466 0.1351 0.6373; 0.5907 0.1364 0.8896; 0.5984 0.3885 0.1520; 0.6612 0.3820 0.4001; 0.5875 0.3905 0.6562; 0.6494 0.3899 0.9025; 0.6486 0.6327 0.1386; 0.6122 0.6288 0.3854; 0.6486 0.6340 0.6380; 0.5988 0.6366 0.8908; 0.5897 0.8881 0.1501; 0.6644 0.8831 0.4014; 0.5936 0.8870 0.6526; 0.6561 0.8951 0.9032; 0.8942 0.1053 0.1322; 0.8558 0.1159 0.3823; 0.8965 0.1201 0.6317; 0.8512 0.1402 0.8768; 0.8469 0.3573 0.1502; 0.9139 0.3616 0.4007; 0.8373 0.3628 0.6523; 0.8932 0.3859 0.8949; 0.8951 0.6111 0.1418; 0.8586 0.6161 0.3900; 0.9017 0.6198 0.6411; 0.8479 0.6361 0.8859; 0.8400 0.8601 0.1554; 0.9166 0.8594 0.4087; 0.8428 0.8644 0.6610; 0.9083 0.8801 0.9140"}}, "run_times": ["tighter r²SCAN+rVV10 relaxations of the phases in our DFT code, 15 runs (95 atoms): 75 to 194 s each on 8 vCPUs (AMD EPYC, Intel Xeon).", "one route's r²SCAN+rVV10 relaxations and elastic bands in our DFT code, with starts and steps from PET-MAD, 5 runs (95 atoms): 831 to 3,993 s each on 8 vCPUs (AMD EPYC, Intel Xeon).", "a search for paths with PET-MAD, and its r²SCAN+rVV10 saddles in our DFT code, 2 runs (95 atoms): 1,701 to 2,980 s each on 16 vCPUs (Intel Xeon).", "r²SCAN+rVV10 single points in our DFT code, with a search for lower electronic states and Bader charges (95 atoms): 3,413 s on 8 vCPUs (Intel Xeon).", "the phases, bands and saddle relaxed again in r²SCAN, in our DFT code, with steps from PET-MAD (95 atoms): 3,552 s on 8 vCPUs (Intel Xeon).", "tighter r²SCAN relaxations of the phases in our DFT code (95 atoms): 237 s on 8 vCPUs (AMD EPYC).", "r²SCAN single points in our DFT code, with a search for lower electronic states (95 atoms): 742 s on 8 vCPUs (AMD EPYC).", "the phases, bands and saddle relaxed again in PBEsol, in our DFT code, with steps from PET-MAD (95 atoms): 4,463 s on 8 vCPUs (Intel Xeon).", "tighter PBEsol relaxations of the phases in our DFT code (95 atoms): 312 s on 8 vCPUs (AMD EPYC).", "PBEsol single points in our DFT code, with a search for lower electronic states (95 atoms): 376 s on 8 vCPUs (Intel Xeon).", "the phases, bands and saddle relaxed again in LDA, in our DFT code, with steps from PET-MAD (95 atoms): 3,324 s on 8 vCPUs (Intel Xeon).", "tighter LDA relaxations of the phases in our DFT code (95 atoms): 444 s on 8 vCPUs (Intel Xeon).", "LDA single points in our DFT code, with a search for lower electronic states (95 atoms): 250 s on 8 vCPUs (Intel Xeon).", "HSE06 single points in our DFT code, with a search for lower electronic states (95 atoms): 6,152 s on 16 vCPUs (Intel Xeon).", "r²SCAN+rVV10 single points in our DFT code, with a search for lower electronic states and Berry phases (95 atoms): 6,860 s on 8 vCPUs (Intel Xeon).", "r²SCAN single points in our DFT code, with a search for lower electronic states and Berry phases (95 atoms): 2,556 s on 8 vCPUs (Intel Xeon).", "PBEsol single points in our DFT code, with a search for lower electronic states and Berry phases (95 atoms): 774 s on 8 vCPUs (Intel Xeon).", "LDA single points in our DFT code, with a search for lower electronic states and Berry phases (95 atoms): 959 s on 8 vCPUs (Intel Xeon).", "r²SCAN+rVV10 single points in our DFT code, with a search for lower electronic states, 3 runs (95 atoms): 318 to 493 s each on 8 vCPUs (Intel Xeon).", "HSE06 single points in our DFT code, with a search for lower electronic states (95 atoms): 87 s on one H100."]}